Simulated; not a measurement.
{"formula": "Sr6PtAu2", "space_group": "Pnnm", "property": "Mössbauer parameters", "of": {"nucleus": "197Au"}, "method": {"name": "r²SCAN", "program": "dft", "known_error": "Those of linear gold(I) were 11 to 38% too small, and those of square-planar gold(III) up to 1.9 mm/s off, most of all where the measured one is near zero."}, "notes": ["Spin–orbit coupling is left out, which can move the gradients at and beside Pt and Au. In our tests it moved some heavy elements' by next to nothing, and Bi's in Bi₂Se₃ by over half.", "The line was fitted to shifts from −1.47 to +2.45 mm/s, so one outside that range may be further off."], "structure": {"cell": {"a": 7.206, "b": 7.715, "c": 13.197}, "sites": [["Sr", "4g", 0.2272, 0.326, 0], ["Sr", "8h", 0.2386, 0.8371, 0.1606], ["Pt", "2a", 0, 0, 0], ["Au", "4f", 0, 0.5, 0.177]], "relaxed_in": "r²SCAN", "starting_structure": "a calculated one from the Alexandria database"}, "values": {"sites": {"Au": {"isomer_shift_mm_per_s": null, "quadrupole_splitting_mm_per_s": 0.5, "Vzz_1e21_V_per_m2": 4.59, "asymmetry": 0.47, "Vzz_axis": "at 51° to its shortest bond (to Sr)"}}}, "ground_state": {"method": "r²SCAN", "program": "dft", "energy_above_hull_meV_per_atom": 12, "magnetic_order": "none"}, "notes_on_the_results": {"notes": ["The parameters are for atoms at rest. Velocities are for the γ ray of 77.3 keV. The splitting has the sign of eQVzz, for the ground level's tabulated quadrupole moment Q of +547 mb (Stone, IAEA, INDC(NDS)-0833, 2021).", "At Au the isomer shift comes out as +8.61 mm/s.", "By Löwdin's projections in the DFT code, Au's d orbitals hold 9.70 electrons, and dxy + dx²−y² − (dxz + dyz)/2 − dz² is 0.00, with z along the axis of Vzz. These counts move charge from anions to cations, so they compare only between sites with like neighbours, and to about 0.03 electron. A positive imbalance makes Vzz more positive, but uneven p orbitals, which aren't counted, often outweigh it.", "The isomer shift is against a source in Pt, from the density at the nucleus by a straight line that is fitted to the measured shifts of 12 sites. It misses those by nearly a fifth of their range, so the shift isn't given as a value."]}, "run_times": {"this_property": ["r²SCAN single point with electric field gradients (18 atoms, 280 k-points): 3.0 min on 4 vCPUs (Intel Xeon).", "r²SCAN single point with electric field gradients on a coarser k-mesh as a check (18 atoms, 120 k-points): 77 s on 4 vCPUs (Intel Xeon).", "r²SCAN single point (18 atoms, 120 k-points): 26 s on 16 vCPUs (AMD EPYC).", "Together these used 24 vCPU-minutes."]}}